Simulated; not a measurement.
{"formula": "TlMgPS4", "space_group": "P2_1/m", "property": "band gap", "method": {"name": "HSE06, without phonons or spin–orbit coupling, but for the values that name the coupling", "program": "dft", "known_error": "In our tests on 150 semiconductors to which it gave 1 to 4 eV, HSE06 missed the measured gap by 0.3 eV on average, and was up to about 1 eV too narrow in ionic ones."}, "notes": ["The change that spin–orbit coupling makes to the gap is from HSE06 made self-consistent with it.", "In our tests on 16 gaps under 4 eV, HSE06 with the coupling was 0.2 eV narrower than measured on average, and it can be 1 eV narrower in an ionic crystal.", "Coordinates of k are in the reciprocal axes of the conventional cell."], "values": {"band_gap_eV": 2.75, "gap_type": "indirect", "valence_top_at": "Γ", "conduction_bottom_at": "zone-boundary point k = (0, 0, 0.5)", "least_direct_gap_eV": 2.82, "least_direct_gap_at": "zone-boundary point k = (0, 0, 0.5)", "band_gap_with_spin_orbit_eV": 2.65, "least_direct_gap_with_spin_orbit_eV": 2.71}, "structure": {"cell": {"a": 6.113, "b": 6.616, "c": 8.502, "beta": 107.91}, "sites": [["Tl", "2e", 0.2362, 0.25, 0.065], ["Mg", "2e", 0.2336, 0.25, 0.5525], ["P", "2e", 0.7823, 0.25, 0.6663], ["S", "2e", 0.5653, 0.25, 0.4318], ["S", "2e", 0.594, 0.25, 0.8257], ["S", "4f", 0.0037, 0.0071, 0.7029]], "relaxed_in": "r²SCAN", "starting_structure": "a calculated one from the Alexandria database"}, "ground_state": {"method": "r²SCAN", "program": "dft", "energy_above_hull_meV_per_atom": 32, "band_gap_eV": 2.21, "band_gap_with_spin_orbit_eV": 2.11, "magnetic_order": "none"}, "run_times": {"this_property": ["HSE06 single point with band energies, 2 runs (14 atoms): 10 s (12 k-points, bands at 1 k-point) and 19 s (30 k-points, bands at 5 k-points) on 16 vCPUs (Intel Xeon).", "HSE06+SOC single point with band energies (14 atoms, 12 k-points, bands at 1 k-point): 47 s on 16 vCPUs (Intel Xeon).", "Together these used 20 vCPU-minutes."]}}